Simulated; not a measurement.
{"series": "on bare Al(111): a precursor of Si dissociates at its bond to H", "what_changes": "the rest of the precursor", "about": "These values are gathered from the members' own records, and the series may have further members that aren't given here. A pair of members is compared in the methods that have both. The methods disagree on it if two put it in opposite orders, each by more than any stated margin, and it's otherwise too close to tell if one is within that margin. Signs are counted likewise. A percentage is null where the mean size is within the margin. Agreement between methods doesn't show that they're right.", "quantities": [{"quantity": "the barrier from the lowest earlier minimum on the surface to the saddle, in eV", "methods_and_checks": ["Plane-wave PAW DFT on slabs in the DFT code, with no zero-point terms. A learned potential proposed the structures, r²SCAN+rVV10 converged them, and any other method is a single point on those. This sort of step missed our check against measurements. Against 10 barriers from the gas to the dissociation of H₂, CH₄ and NH₃ on elemental metals, derived from experiments, r²SCAN+rVV10 was off by 0.34 eV on average (55% of their mean size), and too low in 9. Of 24 differences over 0.3 eV between those cases, r²SCAN+rVV10 had the right sign in 24, and was off by 0.26 eV (35%) on average. Most of the references are for a rigid face, where ours relaxes. That of H₂ on Ru is on the way in from the gas, where ours is a later saddle. No precursor was checked. RPBE has no dispersion term, so can put a state that dispersion binds, as it does a large adsorbed molecule, far too high. The methods' agreement is therefore also counted without it."], "members": [{"member": "SiHMe₃", "r²SCAN+rVV10": 0.8, "rev-vdW-DF2": 0.77, "RPBE": 1.0}, {"member": "SiH₄", "note": "Its own record lists a doubt.", "r²SCAN+rVV10": 0.68, "rev-vdW-DF2": 0.72, "RPBE": 0.88}], "agreement": {"margin": 0.03, "all methods but RPBE": {"on_each_member's_sign": {"agree": 2, "disagree": 0}, "on_each_pair's_order": {"agree": 1, "disagree": 0}}, "all methods": {"on_each_member's_sign": {"agree": 2, "disagree": 0}, "on_each_pair's_order": {"agree": 1, "disagree": 0}}, "rev-vdW-DF2 against r²SCAN+rVV10": {"on_each_member's_sign": {"agree": 2, "disagree": 0}, "on_each_pair's_order": {"agree": 1, "disagree": 0}, "mean_difference": 0.005, "mean_absolute_difference_as_percent_of_the_mean_size": 4.7, "mean_absolute_difference_in_changes_between_members_as_percent_of_their_mean_size": 58.3}, "RPBE against r²SCAN+rVV10": {"on_each_member's_sign": {"agree": 2, "disagree": 0}, "on_each_pair's_order": {"agree": 1, "disagree": 0}, "mean_difference": 0.2, "mean_absolute_difference_as_percent_of_the_mean_size": 27.0, "mean_absolute_difference_in_changes_between_members_as_percent_of_their_mean_size": 0.0}}}, {"quantity": "the largest rise on the whole way from the reactants to the products, any desorption included, in eV", "methods_and_checks": ["Plane-wave PAW DFT on slabs in the DFT code, with no zero-point terms. A learned potential proposed the structures, r²SCAN+rVV10 converged them, and any other method is a single point on those. This sort of step missed our check against measurements. Against 10 barriers from the gas to the dissociation of H₂, CH₄ and NH₃ on elemental metals, derived from experiments, r²SCAN+rVV10 was off by 0.34 eV on average (55% of their mean size), and too low in 9. Of 24 differences over 0.3 eV between those cases, r²SCAN+rVV10 had the right sign in 24, and was off by 0.26 eV (35%) on average. Most of the references are for a rigid face, where ours relaxes. That of H₂ on Ru is on the way in from the gas, where ours is a later saddle. No precursor was checked. RPBE has no dispersion term, so can put a state that dispersion binds, as it does a large adsorbed molecule, far too high. The methods' agreement is therefore also counted without it."], "members": [{"member": "SiHMe₃", "r²SCAN+rVV10": 0.8, "rev-vdW-DF2": 0.77, "RPBE": 1.18}, {"member": "SiH₄", "note": "Its own record lists a doubt.", "r²SCAN+rVV10": 0.68, "rev-vdW-DF2": 0.72, "RPBE": 0.96}], "agreement": {"margin": 0.03, "all methods but RPBE": {"on_each_member's_sign": {"agree": 2, "disagree": 0}, "on_each_pair's_order": {"agree": 1, "disagree": 0}}, "all methods": {"on_each_member's_sign": {"agree": 2, "disagree": 0}, "on_each_pair's_order": {"agree": 1, "disagree": 0}}, "rev-vdW-DF2 against r²SCAN+rVV10": {"on_each_member's_sign": {"agree": 2, "disagree": 0}, "on_each_pair's_order": {"agree": 1, "disagree": 0}, "mean_difference": 0.005, "mean_absolute_difference_as_percent_of_the_mean_size": 4.7, "mean_absolute_difference_in_changes_between_members_as_percent_of_their_mean_size": 58.3}, "RPBE against r²SCAN+rVV10": {"on_each_member's_sign": {"agree": 2, "disagree": 0}, "on_each_pair's_order": {"agree": 1, "disagree": 0}, "mean_difference": 0.33, "mean_absolute_difference_as_percent_of_the_mean_size": 44.6, "mean_absolute_difference_in_changes_between_members_as_percent_of_their_mean_size": 83.3}}}, {"quantity": "the saddle's energy from the gas, in eV", "methods_and_checks": ["Plane-wave PAW DFT on slabs in the DFT code, with no zero-point terms. A learned potential proposed the structures, r²SCAN+rVV10 converged them, and any other method is a single point on those. This sort of step missed our check against measurements. Against 10 barriers from the gas to the dissociation of H₂, CH₄ and NH₃ on elemental metals, derived from experiments, r²SCAN+rVV10 was off by 0.34 eV on average (55% of their mean size), and too low in 9. Of 24 differences over 0.3 eV between those cases, r²SCAN+rVV10 had the right sign in 24, and was off by 0.26 eV (35%) on average. Most of the references are for a rigid face, where ours relaxes. That of H₂ on Ru is on the way in from the gas, where ours is a later saddle. No precursor was checked. RPBE has no dispersion term, so can put a state that dispersion binds, as it does a large adsorbed molecule, far too high. The methods' agreement is therefore also counted without it."], "members": [{"member": "SiHMe₃", "r²SCAN+rVV10": 0.41, "rev-vdW-DF2": 0.37, "RPBE": 1.18}, {"member": "SiH₄", "note": "Its own record lists a doubt.", "r²SCAN+rVV10": 0.5, "rev-vdW-DF2": 0.52, "RPBE": 0.96}], "agreement": {"margin": 0.03, "all methods but RPBE": {"on_each_member's_sign": {"agree": 2, "disagree": 0}, "on_each_pair's_order": {"agree": 1, "disagree": 0}}, "all methods": {"on_each_member's_sign": {"agree": 2, "disagree": 0}, "on_each_pair's_order": {"agree": 0, "disagree": 1}}, "rev-vdW-DF2 against r²SCAN+rVV10": {"on_each_member's_sign": {"agree": 2, "disagree": 0}, "on_each_pair's_order": {"agree": 1, "disagree": 0}, "mean_difference": -0.01, "mean_absolute_difference_as_percent_of_the_mean_size": 6.6, "mean_absolute_difference_in_changes_between_members_as_percent_of_their_mean_size": 66.7}, "RPBE against r²SCAN+rVV10": {"on_each_member's_sign": {"agree": 2, "disagree": 0}, "on_each_pair's_order": {"agree": 0, "disagree": 1}, "mean_difference": 0.615, "mean_absolute_difference_as_percent_of_the_mean_size": 135.2, "mean_absolute_difference_in_changes_between_members_as_percent_of_their_mean_size": 344.4}}}, {"quantity": "the adsorption energy, in eV", "methods_and_checks": ["Plane-wave PAW DFT on slabs in the DFT code, with no zero-point terms. A learned potential proposed the structures, r²SCAN+rVV10 converged them, and any other method is a single point on those. This sort of step missed our check against measurements. Against 10 barriers from the gas to the dissociation of H₂, CH₄ and NH₃ on elemental metals, derived from experiments, r²SCAN+rVV10 was off by 0.34 eV on average (55% of their mean size), and too low in 9. Of 24 differences over 0.3 eV between those cases, r²SCAN+rVV10 had the right sign in 24, and was off by 0.26 eV (35%) on average. Most of the references are for a rigid face, where ours relaxes. That of H₂ on Ru is on the way in from the gas, where ours is a later saddle. No precursor was checked. RPBE has no dispersion term, so can put a state that dispersion binds, as it does a large adsorbed molecule, far too high. The methods' agreement is therefore also counted without it."], "members": [{"member": "SiHMe₃", "r²SCAN+rVV10": -0.39, "rev-vdW-DF2": -0.4, "RPBE": 0.17}, {"member": "SiH₄", "note": "Its own record lists a doubt.", "r²SCAN+rVV10": -0.19, "rev-vdW-DF2": -0.2, "RPBE": 0.08}], "agreement": {"margin": 0.03, "all methods but RPBE": {"on_each_member's_sign": {"agree": 2, "disagree": 0}, "on_each_pair's_order": {"agree": 1, "disagree": 0}}, "all methods": {"on_each_member's_sign": {"agree": 0, "disagree": 2}, "on_each_pair's_order": {"agree": 0, "disagree": 1}}, "rev-vdW-DF2 against r²SCAN+rVV10": {"on_each_member's_sign": {"agree": 2, "disagree": 0}, "on_each_pair's_order": {"agree": 1, "disagree": 0}, "mean_difference": -0.01, "mean_absolute_difference_as_percent_of_the_mean_size": 3.4, "mean_absolute_difference_in_changes_between_members_as_percent_of_their_mean_size": 0.0}, "RPBE against r²SCAN+rVV10": {"on_each_member's_sign": {"agree": 0, "disagree": 2}, "on_each_pair's_order": {"agree": 0, "disagree": 1}, "mean_difference": 0.415, "mean_absolute_difference_as_percent_of_the_mean_size": 143.1, "mean_absolute_difference_in_changes_between_members_as_percent_of_their_mean_size": 145.0}}}, {"quantity": "the reaction energy, in eV", "methods_and_checks": ["Plane-wave PAW DFT on slabs in the DFT code, with no zero-point terms. A learned potential proposed the structures, r²SCAN+rVV10 converged them, and any other method is a single point on those. This sort of step missed our check against measurements. Against 10 barriers from the gas to the dissociation of H₂, CH₄ and NH₃ on elemental metals, derived from experiments, r²SCAN+rVV10 was off by 0.34 eV on average (55% of their mean size), and too low in 9. Of 24 differences over 0.3 eV between those cases, r²SCAN+rVV10 had the right sign in 24, and was off by 0.26 eV (35%) on average. Most of the references are for a rigid face, where ours relaxes. That of H₂ on Ru is on the way in from the gas, where ours is a later saddle. No precursor was checked. RPBE has no dispersion term, so can put a state that dispersion binds, as it does a large adsorbed molecule, far too high. The methods' agreement is therefore also counted without it."], "members": [{"member": "SiHMe₃", "r²SCAN+rVV10": 0.08, "rev-vdW-DF2": 0.03, "RPBE": 0.86}, {"member": "SiH₄", "note": "Its own record lists a doubt.", "r²SCAN+rVV10": 0.17, "rev-vdW-DF2": 0.11, "RPBE": 0.57}], "agreement": {"margin": 0.03, "all methods but RPBE": {"on_each_member's_sign": {"agree": 1, "disagree": 0, "too_close_to_tell": 1}, "on_each_pair's_order": {"agree": 1, "disagree": 0}}, "all methods": {"on_each_member's_sign": {"agree": 1, "disagree": 0, "too_close_to_tell": 1}, "on_each_pair's_order": {"agree": 0, "disagree": 1}}, "rev-vdW-DF2 against r²SCAN+rVV10": {"on_each_member's_sign": {"agree": 1, "disagree": 0, "too_close_to_tell": 1}, "on_each_pair's_order": {"agree": 1, "disagree": 0}, "mean_difference": -0.055, "mean_absolute_difference_as_percent_of_the_mean_size": 44.0, "mean_absolute_difference_in_changes_between_members_as_percent_of_their_mean_size": 11.1}, "RPBE against r²SCAN+rVV10": {"on_each_member's_sign": {"agree": 2, "disagree": 0}, "on_each_pair's_order": {"agree": 0, "disagree": 1}, "mean_difference": 0.59, "mean_absolute_difference_as_percent_of_the_mean_size": 472.0, "mean_absolute_difference_in_changes_between_members_as_percent_of_their_mean_size": 422.2}}}]}